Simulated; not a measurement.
{"formula": "VPt6Au", "space_group": "P4/mmm", "property": "plasma frequency and Fermi velocity", "method": {"name": "r²SCAN", "program": "The DFT code and BoltzTraP2 26.3.1", "known_error": "In our tests on 28 metals, its plasma frequencies missed the measured ones by 13% in the median and were mostly too high, most of all in the magnets Fe and FeSn, at 1.7 and 2.6 times the measured."}, "notes": ["BoltzTraP2 interpolated the bands from 3919 irreducible k-points. The sums over the Fermi surface are at 300 K, without spin–orbit coupling. The plasma frequency is Drude's, unscreened. All electrons are taken to have one mean free path λ, which isn't calculated. Correlations that make electrons heavier are left out.", "These are the figures of the magnetic order that is given, and can change much with that order.", "The remaining notes are on the crystal's structure and ground state.", "r²SCAN can give a metal moments that are too large, or that the real one lacks, and can choose the wrong order."], "caution": "The crystal's structure or ground state is in some doubt; see the notes after the results.", "structure": {"cell": {"a": 3.918, "c": 7.937}, "sites": [["V", "1a", 0, 0, 0], ["Pt", "1c", 0.5, 0.5, 0], ["Pt", "1d", 0.5, 0.5, 0.5], ["Pt", "4i", 0, 0.5, 0.2362], ["Au", "1b", 0, 0, 0.5]], "relaxed_in": "r²SCAN", "starting_structure": "a calculated one from the Alexandria database"}, "values": {"plasma_frequency_eV": 4.51, "rms_fermi_velocity_1e5_m_per_s": 3.31, "resistivity_times_mean_free_path_1e-16_ohm_m2": 9.07, "lowest_plasma_frequency_eV": 3.01, "highest_plasma_frequency_eV": 5.09, "resistivity_times_mean_free_path_along_best_axis_1e-16_ohm_m2": 7.37, "resistivity_times_mean_free_path_along_worst_axis_1e-16_ohm_m2": 16.8}, "ground_state": {"method": "r²SCAN", "program": "dft", "energy_above_hull_meV_per_atom": 17, "magnetic_order": "antiferromagnetic", "kind_of_order_is_decided_in_this_method": false}, "notes_on_the_results": {"notes": ["The plasma frequency is 5.09 eV in the ab plane and 3.01 along c, with a root mean square of 4.51. On their own k-mesh, these sums have 1.08 states per eV and atom at the Fermi level.", "The resistivity times λ is 7.37 × 10⁻¹⁶ Ω m² in the ab plane and 16.8 along c, with a harmonic mean of 9.07.", "The remaining notes are on the crystal's structure and ground state.", "The magnetic order is undecided, since the lowest states are too close to rank with confidence."]}, "run_times": {"this_property": ["r²SCAN single point with band energies, 27 runs (16 atoms, 400 k-points, spin-polarised): from 21 s (bands at 38 k-points) to 92 s (bands at 327 k-points) on 16 vCPUs (AMD EPYC), summing to 31 min.", "BoltzTraP2, band interpolation and Boltzmann transport, 5 runs (16 atoms, 24 bands): from 6 s (38 irreducible k-points) to 34 s (1,391 irreducible k-points) on 4 vCPUs (AMD EPYC), summing to 71 s.", "BoltzTraP2, band interpolation and Boltzmann transport (16 atoms, 24 bands, 3,919 irreducible k-points): 2.9 min on 32 vCPUs (AMD EPYC).", "Together these used 9.9 vCPU-hours."]}}